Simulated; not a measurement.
{"formula": "Cu4Ag3Au2", "space_group": "C2/m", "property": "relaxed structure and formation energy", "method": {"name": "r²SCAN", "program": "dft", "known_error": "On alloys and other crystals with few anions or none in our tests, it missed measured formation enthalpies by 0.05 eV per atom and volumes by 1.5% on average. Its competing phases and elements may have used any of our builds. Put on one zero, their energies agreed within 0.13 meV per atom in nine of ten, but about one magnetic run in fifty ended in another state."}, "notes": ["A learned potential took the relaxation's first steps, and DFT finished it. No distortion of lower symmetry was looked for, except any that an order of spins or orbitals brings, so the crystal may be unstable against one.", "The values with spin–orbit coupling rest on a further run, with no atom moved. All the others leave it out.", "The hull is built from a list of measured and predicted phases of these elements, in the same method. Most of those were relaxed by a learned potential and then loosely by DFT, which in a few left the potential's cell as it was.", "In our tests the cohesive energies of 22 transition metals missed by 0.4 eV per atom on average, and a compound carries its elements' errors in proportion.", "The states at the Fermi level are averaged over about 0.1 eV.", "A label such as Cu1 counts that element's sites, in the structure's order.", "The formation energy is relative to fcc Cu, fcc Ag and fcc Au.", "Our list of phases has no other structure of this formula, so none was compared."], "values": {"formation_energy_eV_per_atom": 0.028, "energy_above_hull_meV_per_atom": 73, "cohesive_energy_eV_per_atom": 3.42, "band_gap_eV": 0.0, "states_at_fermi_level_per_eV_per_atom": 0.27, "unenhanced_sommerfeld_coefficient_mJ_per_K2_per_mol_of_atoms": 0.64, "density_g_per_cm3": 12.12, "volume_Å3_per_atom": 14.79, "magnetic_order": "none", "formation_energy_with_spin_orbit_eV_per_atom": 0.021, "band_gap_with_spin_orbit_eV": 0.0, "states_at_fermi_level_with_spin_orbit_per_eV_per_atom": 0.27, "dimensions_of_bonding": 3, "is_polar": false, "nearest_neighbours_Å": {"Cu–Ag": 2.66, "Cu–Au": 2.66}, "neighbours": {"Cu1": "6 Ag at 2.67 to 2.90 Å, 3 Au (1 at 2.71 and 2 at 2.73 Å) and 3 Cu (1 at 2.73 and 2 at 2.86 Å) [cuboctahedron]", "Cu2": "4 Ag (1 at 2.66, 2 at 2.70 and 1 at 2.72 Å), 4 Au (1 at 2.66 and 3 at 2.69 Å) and 4 Cu (2 at 2.86 and 2 at 2.87 Å) [cuboctahedron]", "Ag1": "8 Cu (4 at 2.70, 2 at 2.72 and 2 at 2.73 Å) and 4 Au at 2.83 Å [cuboctahedron]", "Ag2": "6 Cu at 2.66 to 2.90 Å, 3 Ag (1 at 2.71 and 2 at 2.79 Å) and 3 Au at 2.86 Å [cuboctahedron]", "Au": "7 Cu at 2.66 to 2.73 Å and 5 Ag (2 at 2.83 and 3 at 2.86 Å) [cuboctahedron]"}, "shortest_distances_of_other_pairs_Å": {"Au–Au": 3.98}, "lowest_mixture_of_other_formulas": [{"formula": "Ag3Au", "space_group": "Pm-3m", "share_of_atoms": 0.444, "formation_energy_eV_per_atom": -0.059, "structure_is_from": "the Materials Project"}, {"formula": "Cu3Au", "space_group": "Pm-3m", "share_of_atoms": 0.444, "formation_energy_eV_per_atom": -0.041, "structure_is_from": "the Materials Project"}, {"formula": "Cu", "share_of_atoms": 0.111}], "energy_above_that_mixture_meV_per_atom": 73}, "structure": {"cell": {"a": 8.269, "b": 4.029, "c": 8.183, "beta": 102.43}, "sites": [["Cu", "4i", 0.0003, 0, 0.6667], ["Cu", "4i", 0.3347, 0, 0.1107], ["Ag", "2a", 0, 0, 0], ["Ag", "4i", 0.3345, 0, 0.4354], ["Au", "4i", 0.3333, 0, 0.7849]], "relaxed_in": "r²SCAN", "before_relaxation": {"source": "a calculated one from the Alexandria database", "space_group": "C2/m", "cell": {"a": 8.256, "b": 4.136, "c": 8.246, "beta": 100.21}, "sites": [["Cu", "4i", 0.0002, 0, 0.6659], ["Cu", "4i", 0.3336, 0, 0.1093], ["Ag", "2a", 0, 0, 0], ["Ag", "4i", 0.334, 0, 0.4334], ["Au", "4i", 0.3341, 0, 0.7842]]}}, "notes_on_the_results": {"notes": ["No lower state came from starting with parallel spins."]}, "run_times": {"relaxation_and_ground_state": ["The learned potential PET-MAD, first guess at the structure, which DFT may not use (9 atoms): 10 s on 4 vCPUs (AMD EPYC).", "r²SCAN single point, 2 runs (9 atoms): 8 s (72 k-points, spin-polarised) and 9 s (288 k-points, light settings) on 4 vCPUs (AMD EPYC).", "r²SCAN single point, 3 runs (9 atoms): from 11 s (288 k-points, spin-polarised, light settings) to 19 s (720 k-points) on 16 vCPUs (AMD EPYC), summing to 43 s.", "r²SCAN relaxation, 2 runs (9 atoms): 22 s (300 k-points, 10 steps) and 23 s (720 k-points, 6 steps) on 16 vCPUs (AMD EPYC).", "r²SCAN single point with band energies (9 atoms, 320 k-points, bands at 437 k-points): 24 s on 16 vCPUs (AMD EPYC).", "r²SCAN single point with density of states (9 atoms, 147 k-points, 1,176-point k-mesh for the density of states): 10 s on 16 vCPUs (AMD EPYC).", "r²SCAN+SOC single point with density of states (9 atoms, 147 k-points, 1,176-point k-mesh for the density of states): 40 s on 16 vCPUs (AMD EPYC).", "Together these used 45 vCPU-minutes."]}}